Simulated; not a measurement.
{"formula": "C8H24Ge2InP", "space_group": "P-1", "property": "relaxed structure and formation energy", "method": {"name": "r²SCAN+rVV10", "program": "dft", "known_error": "On molecular and organic crystals with hydrogen in our tests, none with a Hubbard U, it put 14 formation energies 0.1 eV per atom below their measured enthalpies, and made volumes 5% too small, on average. Its competing phases and elements may have used any of our builds. Put on one zero, their energies agreed within 0.13 meV per atom in nine of ten, but about one magnetic run in fifty ended in another state."}, "notes": ["The hull is built from a list of measured and predicted phases of these elements, in the same method. Most of those were relaxed by a learned potential and then loosely by DFT, which in a few left the potential's cell as it was.", "The formation energy leaves out zero-point energy, which matters with so much hydrogen.", "The cohesive energy is relative to free atoms, and not to free molecules.", "An organic compound can lie far above the hull and still keep, since its bonds change only over high barriers.", "The groups are judged by their atoms' distances, and leave out bonds to metals.", "A label such as Ge1 counts that element's sites, in the structure's order.", "In a crystal of molecules, the gap in r²SCAN+rVV10 was typically 35 to 45% narrower than by G₀W₀ in our tests."], "caution": "Some of these results are doubtful; see the notes after them.", "structure": {"cell": {"a": 9.174, "b": 9.275, "c": 9.533, "alpha": 77.72, "beta": 83.12, "gamma": 66}, "sites": [["In", "2i", 0.0472, 0.1594, 0.0676], ["Ge", "2i", 0.19, 0.1186, 0.6503], ["Ge", "2i", 0.2471, 0.6883, 0.2541], ["C", "2i", 0.118, 0.157, 0.4555], ["C", "2i", 0.1322, 0.6187, 0.8746], ["C", "2i", 0.2538, 0.2901, 0.6697], ["C", "2i", 0.2209, 0.4847, 0.2965], ["C", "2i", 0.2977, 0.1179, 0.0771], ["C", "2i", 0.315, 0.7254, 0.425], ["C", "2i", 0.3728, 0.9142, 0.6909], ["C", "2i", 0.4087, 0.6842, 0.1006], ["P", "2i", 0.0079, 0.8918, 0.1781], ["H", "2i", 0.0211, 0.2749, 0.4314], ["H", "2i", 0.0771, 0.066, 0.4414], ["H", "2i", 0.1541, 0.4066, 0.6514], ["H", "2i", 0.2005, 0.6405, 0.7764], ["H", "2i", 0.0705, 0.5457, 0.8566], ["H", "2i", 0.1429, 0.4801, 0.3915], ["H", "2i", 0.2168, 0.155, 0.3785], ["H", "2i", 0.1691, 0.4692, 0.2065], ["H", "2i", 0.225, 0.735, 0.5121], ["H", "2i", 0.2155, 0.5501, 0.9602], ["H", "2i", 0.2959, 0.27, 0.7772], ["H", "2i", 0.3076, 0.2315, 0.076], ["H", "2i", 0.3491, 0.0353, 0.1752], ["H", "2i", 0.3499, 0.2928, 0.5911], ["H", "2i", 0.336, 0.8359, 0.4002], ["H", "2i", 0.3404, 0.8139, 0.689], ["H", "2i", 0.3368, 0.3853, 0.3166], ["H", "2i", 0.3673, 0.067, -0.0144], ["H", "2i", 0.373, 0.6705, 0.0008], ["H", "2i", 0.4176, 0.8995, 0.7961], ["H", "2i", 0.4297, 0.7943, 0.0818], ["H", "2i", 0.4262, 0.6259, 0.4607], ["H", "2i", 0.4684, 0.9121, 0.6099], ["H", "2i", 0.4799, 0.4169, 0.8669]], "relaxed_in": "r²SCAN+rVV10", "before_relaxation": {"source": "a calculated one from the Materials Project", "space_group": "P-1", "cell": {"a": 9.813, "b": 10.297, "c": 10.358, "alpha": 77.22, "beta": 80.45, "gamma": 64.15}, "sites": [["In", "2i", 0.0365, 0.1427, 0.0703], ["Ge", "2i", 0.1728, 0.1306, 0.6654], ["Ge", "2i", 0.2488, 0.6922, 0.2365], ["C", "2i", 0.1147, 0.1598, 0.4845], ["C", "2i", 0.1446, 0.6676, 0.8504], ["C", "2i", 0.2251, 0.292, 0.6757], ["C", "2i", 0.2401, 0.5003, 0.2671], ["C", "2i", 0.2694, 0.1199, 0.0736], ["C", "2i", 0.3107, 0.7161, 0.3982], ["C", "2i", 0.3553, 0.9466, 0.6913], ["C", "2i", 0.4074, 0.6932, 0.0948], ["P", "2i", 0.0175, 0.8838, 0.1667], ["H", "2i", 0.0159, 0.2638, 0.4622], ["H", "2i", 0.0901, 0.0698, 0.4705], ["H", "2i", 0.1269, 0.398, 0.6586], ["H", "2i", 0.1267, 0.6719, 0.7473], ["H", "2i", 0.1394, 0.5663, 0.9094], ["H", "2i", 0.1552, 0.494, 0.3489], ["H", "2i", 0.2106, 0.1633, 0.414], ["H", "2i", 0.2118, 0.481, 0.1771], ["H", "2i", 0.2295, 0.7117, 0.484], ["H", "2i", 0.2571, 0.6633, 0.8538], ["H", "2i", 0.2637, 0.2774, 0.7736], ["H", "2i", 0.2814, 0.2179, 0.0146], ["H", "2i", 0.2928, 0.1115, 0.1762], ["H", "2i", 0.3174, 0.2925, 0.5996], ["H", "2i", 0.3215, 0.8199, 0.3832], ["H", "2i", 0.3318, 0.8549, 0.6803], ["H", "2i", 0.352, 0.4142, 0.2935], ["H", "2i", 0.3537, 0.0237, 0.0332], ["H", "2i", 0.3805, 0.6771, 0.0026], ["H", "2i", 0.3944, 0.9274, 0.7898], ["H", "2i", 0.4173, 0.7977, 0.0789], ["H", "2i", 0.4222, 0.6259, 0.4192], ["H", "2i", 0.4452, 0.955, 0.6156], ["H", "2i", 0.484, 0.3959, 0.8753]]}}, "values": {"formation_energy_eV_per_atom": -0.143, "energy_above_hull_meV_per_atom": 91, "cohesive_energy_eV_per_atom": 3.81, "band_gap_eV": 4.09, "gap_is_direct": false, "least_direct_gap_eV": 4.11, "density_g_per_cm3": 1.89, "volume_Å3_per_atom": 10.05, "magnetic_order": "none", "covalent_groups_of_non_metals_per_formula_unit": {"CH3": 8}, "dimensions_of_bonding": 0, "is_polar": false, "nearest_neighbours_Å": {"C–H": 1.09, "Ge–C": 1.95, "In–C": 2.18, "Ge–P": 2.31}, "neighbours": {"In": "2 C at 2.18 Å (118° apart) and 2 P at 2.63 Å [InC₂P₂, with angles of 85 to 118°]", "Ge1 and Ge2": "3 C at 1.95 to 1.96 Å and 1 P at 2.31 Å [GeC₃P tetrahedron]", "C1, C3, C4, C6, C7 and C8": "3 H at 1.09 Å and 1 Ge at 1.95 to 1.96 Å", "C2 and C5": "3 H at 1.09 Å and 1 In at 2.18 Å", "P": "2 Ge at 2.31 Å (109° apart) and 2 In at 2.63 Å", "H1, H2, H3, H4, H5, H6, H7, H8, H9, H10, H11, H12, H13, H14, H15, H16, H17, H18, H19, H20, H21, H22, H23 and H24": "1 C at 1.09 Å"}, "shortest_distances_of_other_pairs_Å": {"Ge–Ge": 3.75, "In–In": 3.89, "In–Ge": 3.97}, "lowest_mixture_of_other_formulas": [{"formula": "CH4", "space_group": "I-43m", "share_of_atoms": 0.833, "formation_energy_eV_per_atom": -0.258, "structure_is_from": "the Materials Project"}, {"formula": "InP", "space_group": "F-43m", "share_of_atoms": 0.056, "formation_energy_eV_per_atom": -0.353, "structure_is_from": "the Materials Project"}, {"formula": "C", "share_of_atoms": 0.056}, {"formula": "Ge", "share_of_atoms": 0.056}], "energy_above_that_mixture_meV_per_atom": 91}, "notes_on_the_results": {"notes": ["DFT reaches this structure both by itself and after a learned potential has taken the relaxation's first steps. No distortion of lower symmetry was looked for, except any that an order of spins or orbitals brings, so the crystal may be unstable against one.", "The crystal's relaxation moved far from the starting structure.", "Through its 2 C and 2 P, In shares an edge with 1 In, and corners with 4 Ge. Through its 3 C and 1 P, each Ge shares corners with 2 In and 1 Ge (Ge–P–Ge 109°).", "The strongest bonds, judged by their lengths, form separate In₂Ge₄C₁₆P₂H₄₈ groups, and the shortest contact between those is H–H at 2.19 Å. Between atoms other than H it is C–C at 3.53 Å.", "The formation energy is relative to fcc In, diamond Ge, graphite, black P (measured enthalpies usually start from red P or else from white P, which lies higher) and H₂ molecules.", "No moments survive from a start with parallel spins.", "The band gap is indirect, from the zone-boundary point k = (0, 0, 0.5) to Γ. The least direct gap lies at Γ. Here k is in the reciprocal axes of the conventional cell."]}, "run_times": {"relaxation_and_ground_state": ["The learned potential PET-MAD, first guess at the structure, which DFT may not use (72 atoms): 39 s on 4 vCPUs (Intel Xeon).", "r²SCAN+rVV10 single point, 2 runs (72 atoms, spin-polarised): 11 s (12 k-points) and 18 s (18 k-points) on 16 vCPUs (AMD EPYC).", "r²SCAN+rVV10 relaxation, 4 runs (72 atoms): from 7 s (12 k-points, 2 steps) to 72 s (18 k-points, 14 steps) on 16 vCPUs, summing to 2.0 min.", "r²SCAN+rVV10 single point with band energies, 2 runs (72 atoms, 18 k-points): 12 s (bands at 14 k-points) and 20 s (bands at 69 k-points) on 16 vCPUs (AMD EPYC).", "Together these used 51 vCPU-minutes."]}}